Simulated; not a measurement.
{"formula": "FeRuP", "space_group": "P4/nmm", "property": "plasma frequency and Fermi velocity", "method": {"name": "r²SCAN", "program": "The DFT code and BoltzTraP2 26.3.1", "known_error": "In our tests on 28 metals, its plasma frequencies missed the measured ones by 13% in the median and were mostly too high, most of all in the magnets Fe and FeSn, at 1.7 and 2.6 times the measured."}, "notes": ["BoltzTraP2 interpolated the bands from 140 irreducible k-points. The sums over the Fermi surface are at 300 K, without spin–orbit coupling. The plasma frequency is Drude's, unscreened. All electrons are taken to have one mean free path λ, which isn't calculated. Correlations that make electrons heavier are left out.", "These are the figures of the magnetic order that is given, and can change much with that order.", "The remaining notes are on the crystal's structure and ground state.", "r²SCAN puts the magnetic metals Cr, Fe and Co too low in energy beside many of their compounds, so one that has been made can seem unstable, most of all where that element is among its competing phases.", "In square sheets of Fe in tetrahedra, r²SCAN gives moments that are too large, and often a gap. Real crystals with such sheets are mostly metals, with smaller moments or, as in FeSe and LiFeAs, no magnetic order.", "r²SCAN can give a metal moments that are too large, or that the real one lacks, and can choose the wrong order."], "values": {"plasma_frequency_eV": 2.15, "rms_fermi_velocity_1e5_m_per_s": 2.57, "resistivity_times_mean_free_path_1e-16_ohm_m2": 29.7, "lowest_plasma_frequency_eV": 1.78, "highest_plasma_frequency_eV": 2.31, "resistivity_times_mean_free_path_along_best_axis_1e-16_ohm_m2": 25.1, "resistivity_times_mean_free_path_along_worst_axis_1e-16_ohm_m2": 46.9}, "structure": {"origin_choice": 2, "cell": {"a": 3.481, "c": 6.068}, "sites": [["Fe", "2a", 0.75, 0.25, 0], ["Ru", "2c", 0.25, 0.25, 0.3562], ["P", "2c", 0.25, 0.25, 0.7289]], "relaxed_in": "r²SCAN", "starting_structure": "a calculated one from the Alexandria database"}, "ground_state": {"method": "r²SCAN", "program": "dft", "energy_above_hull_meV_per_atom": 14, "magnetic_order": "antiferromagnetic"}, "notes_on_the_results": {"notes": ["The plasma frequency is 2.31 eV in the ab plane and 1.78 along c, with a root mean square of 2.15. On their own k-mesh, these sums have 0.33 states per eV and atom at the Fermi level.", "The resistivity times λ is 25.1 × 10⁻¹⁶ Ω m² in the ab plane and 46.9 along c, with a harmonic mean of 29.7."]}, "run_times": {"this_property": ["r²SCAN single point with band energies, 3 runs (12 atoms, 588 k-points, spin-polarised): from 14 s (bands at 63 k-points) to 44 s (bands at 320 k-points) on 16 vCPUs (Intel Xeon), summing to 78 s.", "BoltzTraP2, band interpolation and Boltzmann transport, 2 runs (12 atoms, 10 bands): 4 s (63 irreducible k-points) and 5 s (140 irreducible k-points) on 4 vCPUs (Intel Xeon).", "Together these used 21 vCPU-minutes."]}}